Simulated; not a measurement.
{"formula": "TlAg2RhBr6", "space_group": "R-3", "property": "effective masses", "method": {"name": "r²SCAN+rVV10 without spin–orbit coupling or phonons, as the bare bands' conductivity masses, averaged over each edge's carriers at 300 K", "program": "The DFT code and BoltzTraP2 26.3.1", "known_error": "We have no test on the edges of a gap that may lie between d levels, whose masses depend strongly on the functional."}, "notes": ["A carrier's mass is the harmonic mean over directions.", "The distance to the next band is the least at one k-point, among the states within 0.1 eV of the edge.", "Spin–orbit coupling on its heavy atoms can change the masses markedly.", "Coordinates of k are in the reciprocal axes of the conventional cell.", "The remaining notes are on the crystal's structure and ground state.", "r²SCAN+rVV10 puts Cu's and Ag's filled d levels too high, so such a compound's gap is typically 1 to 2 eV too narrow, and can close."], "structure": {"cell": {"a": 6.896, "c": 20.778}, "sites": [["Tl", "3a", 0, 0, 0], ["Ag", "6c", 0, 0, 0.1563], ["Rh", "3b", 0, 0, 0.5], ["Br", "18f", 0.028, 0.306, 0.4296]], "relaxed_in": "r²SCAN+rVV10", "starting_structure": "a calculated one from the Alexandria database"}, "values": {"electron_mass_mₑ": 0.97, "electron_masses_by_direction_mₑ": {"in the ab plane": 0.91, "along c": 1.1}, "electron_density_of_states_mass_mₑ": 2.0, "effective_density_of_conduction_states_at_300_K_per_cm3": 7.2e+19, "conduction_bottom_at": "zone-boundary point k = (0.5, 0, 0.5)", "distance_to_the_next_conduction_band_eV": 0.17, "hole_mass_mₑ": 2.1, "hole_masses_by_direction_mₑ": {"in the ab plane": 1.9, "along c": 2.6}, "hole_density_of_states_mass_mₑ": 4.9, "effective_density_of_valence_states_at_300_K_per_cm3": 2.7e+20, "valence_top_at": "zone-boundary point k = (0, 0.5, 1)", "distance_to_the_next_valence_band_eV": 0.05}, "ground_state": {"method": "r²SCAN+rVV10", "program": "dft", "energy_above_hull_meV_per_atom": 46, "magnetic_order": "none"}, "run_times": {"this_property": ["r²SCAN+rVV10 single point with band energies, 2 runs (10 atoms, 50 k-points): 13 s (bands at 18 k-points) and 16 s (bands at 36 k-points) on 4 vCPUs (Intel Xeon).", "r²SCAN+rVV10 single point with band energies, 4 runs (10 atoms, 50 k-points): from 10 s to 16 s (both of those: bands at 320 k-points) on 16 vCPUs, summing to 50 s.", "BoltzTraP2, band interpolation and Boltzmann transport (10 atoms, 6 bands, 552 irreducible k-points): 17 s on 4 vCPUs (Intel Xeon).", "Together these used 16 vCPU-minutes."]}}